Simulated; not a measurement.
{"formula": "Pd8Cu3Au8", "space_group": "P-1", "property": "electric field gradients and quadrupole couplings", "method": {"name": "r²SCAN", "program": "our DFT code", "known_error": "These runs use's own PAW data, which differ from the ground state's."}, "notes": ["The gradients are for atoms at rest. Vzz is the tensor's principal value of largest size. A coupling is the size of eQVzz/h, for the isotope's tabulated quadrupole moment Q (Stone, IAEA, INDC(NDS)-0833, 2021). A site's number counts its element's sites in the structure's order.", "Spin–orbit coupling is left out, which can move the gradients at and beside Au. In our tests it moved some heavy elements' by next to nothing, and Bi's in Bi₂Se₃ by over half."], "caution": "Some of these results are doubtful; see the notes after them.", "values": {"sites": {"Pd1": {"Vzz_1e21_V_per_m2": -0.97, "asymmetry": 0.38, "isotope": "105Pd", "quadrupole_coupling_size_MHz": 15.4, "highest_NQR_line_MHz": 4.5}, "Pd2": {"Vzz_1e21_V_per_m2": -1.21, "asymmetry": 0.76, "isotope": "105Pd", "quadrupole_coupling_size_MHz": 19.2, "highest_NQR_line_MHz": 5.29}, "Pd3": {"Vzz_1e21_V_per_m2": 1.01, "asymmetry": 0.7, "isotope": "105Pd", "quadrupole_coupling_size_MHz": 16.2, "highest_NQR_line_MHz": 4.5}, "Pd4": {"Vzz_1e21_V_per_m2": -1.14, "asymmetry": 0.29, "isotope": "105Pd", "quadrupole_coupling_size_MHz": 18.2, "highest_NQR_line_MHz": 5.39}, "Cu1": {"Vzz_1e21_V_per_m2": -1.29, "asymmetry": 0.25, "isotope": "63Cu", "quadrupole_coupling_size_MHz": 6.87, "highest_NQR_line_MHz": 3.47}, "Cu2": {"Vzz_1e21_V_per_m2": -0.68, "asymmetry": 0.29, "isotope": "63Cu", "quadrupole_coupling_size_MHz": 3.63, "highest_NQR_line_MHz": 1.84}, "Au1": {"Vzz_1e21_V_per_m2": 4.27, "asymmetry": 0.02, "Vzz_axis": "at 85° to its shortest bond (to Pd)", "isotope": "197Au", "quadrupole_coupling_size_MHz": 56.4, "highest_NQR_line_MHz": 28.2}, "Au2": {"Vzz_1e21_V_per_m2": 2.79, "asymmetry": 0.73, "Vzz_axis": "at 76° to its shortest bond (to Pd)", "isotope": "197Au", "quadrupole_coupling_size_MHz": 36.8, "highest_NQR_line_MHz": 20.0}, "Au3": {"Vzz_1e21_V_per_m2": 3.73, "asymmetry": 0.96, "Vzz_axis": "at 34° to its shortest bond (to Cu)", "isotope": "197Au", "quadrupole_coupling_size_MHz": 49.3, "highest_NQR_line_MHz": 28.2}, "Au4": {"Vzz_1e21_V_per_m2": 5.27, "asymmetry": 0.83, "Vzz_axis": "at 46° to its shortest bond (to Cu)", "isotope": "197Au", "quadrupole_coupling_size_MHz": 69.7, "highest_NQR_line_MHz": 38.6}}}, "structure": {"cell": {"a": 6.151, "b": 6.308, "c": 8.47, "alpha": 107.34, "beta": 95.05, "gamma": 106.83}, "sites": [["Pd", "2i", 0.2033, 0.6874, 0.0523], ["Pd", "2i", 0.3168, 0.5246, 0.581], ["Pd", "2i", 0.36, 0.9534, 0.8462], ["Pd", "2i", 0.4796, 0.7879, 0.3643], ["Cu", "1a", 0, 0, 0], ["Cu", "2i", 0.1598, 0.2647, 0.7922], ["Au", "2i", 0.0493, 0.4248, 0.2589], ["Au", "2i", 0.108, 0.8444, 0.5268], ["Au", "2i", 0.2606, 0.0984, 0.3084], ["Au", "2i", 0.42, 0.3657, 0.0997]], "relaxed_in": "r²SCAN", "starting_structure": "a calculated one from the Alexandria database"}, "ground_state": {"method": "r²SCAN", "program": "our DFT code", "energy_above_hull_meV_per_atom": 32, "magnetic_order": "none"}, "notes_on_the_results": {"notes": ["At Au1, a coarser mesh of k-points changes the gradient by 6%.", "At Au2, a coarser mesh of k-points changes the gradient by 7%.", "At Au3, a coarser mesh of k-points changes the gradient by 5%.", "By Löwdin's projections in our DFT code, Au1's d orbitals hold 9.74 electrons, and dxy + dx²−y² − (dxz + dyz)/2 − dz² is −0.01, with z along the axis of Vzz; Au3's d orbitals hold 9.74 electrons, and dxy + dx²−y² − (dxz + dyz)/2 − dz² is −0.01, with z along the axis of Vzz; Au4's d orbitals hold 9.74 electrons, and dxy + dx²−y² − (dxz + dyz)/2 − dz² is −0.01, with z along the axis of Vzz. These counts move charge from anions to cations, so they compare only between sites with like neighbours, and to about 0.03 electron. A positive imbalance makes Vzz more positive, but uneven p orbitals, which aren't counted, often outweigh it.", "The gradient at Pd1, Pd2, Pd3 and Pd4 is what is left of large parts that cancel. In our repeats of gradients over 0.3 × 10²¹ V/m² that passed our other checks, our DFT code's and VASP's sizes differed by over a quarter at 3 of 36 sites of Pd.", "The gradient at Au1, Au2, Au3 and Au4 is less sure than the known error says. Those of linear gold(I) were 11 to 38% too small, and those of square-planar gold(III) up to 1.9 mm/s off, most of all where the measured one is near zero.", "At Pd1, Pd2, Pd3, Pd4, Cu1 and Cu2, a coarser mesh of k-points may change the gradient by up to a quarter, or by 0.04 × 10²¹ V/m² where it is small.", "Where the asymmetry is near 1, Vzz's sign and axis say little."]}, "run_times": {"this_property": ["Our DFT code, r²SCAN single point with electric field gradients (19 atoms, 720 k-points): 4.0 min on 16 vCPUs (Intel Xeon).", "Our DFT code, r²SCAN single point with electric field gradients on a coarser k-mesh as a check (19 atoms, 336 k-points): 1.7 min on 16 vCPUs (Intel Xeon).", "Our DFT code, r²SCAN single point (19 atoms, 336 k-points): 2.3 min on 16 vCPUs (Intel Xeon).", "Together these used 2.1 vCPU-hours."]}}